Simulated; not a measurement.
{"formula": "Sc7Zr", "space_group": "Pmm2", "property": "relaxed structure and formation energy", "method": {"name": "r²SCAN", "program": "dft", "known_error": "On alloys and other crystals with few anions or none in our tests, it missed measured formation enthalpies by 0.05 eV per atom and volumes by 1.5% on average. Its competing phases and elements may have used any of our builds. Put on one zero, their energies agreed within 0.13 meV per atom in nine of ten, but about one magnetic run in fifty ended in another state."}, "notes": ["A learned potential took the relaxation's first steps, and DFT finished it. No distortion of lower symmetry was looked for, except any that an order of spins or orbitals brings, so the crystal may be unstable against one.", "The hull is built from a list of measured and predicted phases of these elements, in the same method. Most of those were relaxed by a learned potential and then loosely by DFT, which in a few left the potential's cell as it was.", "In our tests the cohesive energies of 22 transition metals missed by 0.4 eV per atom on average, and a compound carries its elements' errors in proportion.", "The states at the Fermi level are averaged over about 0.1 eV.", "A label such as Sc1 counts that element's sites, in the structure's order.", "The formation energy is relative to hcp Sc (ferromagnetic in r²SCAN, unlike the real metal; the moments lower that metal by about 40 meV per Sc atom) and ω-Zr (lower in r²SCAN than its usual form).", "r²SCAN can give a metal moments that are too large, or that the real one lacks, and can choose the wrong order."], "caution": "Some of these results are doubtful; see the notes after them.", "values": {"formation_energy_eV_per_atom": 0.004, "energy_above_hull_meV_per_atom": 7, "cohesive_energy_eV_per_atom": 4.23, "band_gap_eV": 0.0, "states_at_fermi_level_per_eV_per_atom": 0.85, "unenhanced_sommerfeld_coefficient_mJ_per_K2_per_mol_of_atoms": 2.01, "density_g_per_cm3": 3.41, "volume_Å3_per_atom": 24.69, "magnetic_order": "ferromagnetic", "kind_of_order_is_decided_in_this_method": false, "net_moment_μB_per_formula_unit": 3.97, "dimensions_of_bonding": 3, "is_polar": true, "nearest_neighbours_Å": {"Sc–Zr": 3.19, "Sc–Sc": 3.2}, "neighbours": {"Sc1": "12 Sc at 3.28 to 3.31 Å [anticuboctahedron]", "Sc2": "8 Sc (2 at 3.20, 4 at 3.21 and 2 at 3.28 Å) and 4 Zr (2 at 3.26 and 2 at 3.32 Å) [anticuboctahedron]", "Sc3": "12 Sc (4 at 3.28, 6 at 3.29 and 2 at 3.30 Å) [anticuboctahedron]", "Sc4": "2 Zr at 3.19 Å and 10 Sc at 3.20 to 3.32 Å [anticuboctahedron]", "Sc5": "1 Zr at 3.20 Å and 11 Sc at 3.21 to 3.32 Å [anticuboctahedron]", "Zr": "10 Sc at 3.19 to 3.32 Å and 2 Zr at 3.28 Å [anticuboctahedron]"}, "lowest_mixture_of_other_formulas": [{"formula": "Sc", "share_of_atoms": 0.859}, {"formula": "ScZr8", "space_group": "P6/mmm", "share_of_atoms": 0.141, "formation_energy_eV_per_atom": -0.02, "structure_is_by_analogy": true}], "energy_above_that_mixture_meV_per_atom": 7}, "structure": {"cell": {"a": 3.284, "b": 10.538, "c": 5.709}, "sites": [["Sc", "1a", 0, 0, 0], ["Sc", "1b", 0, 0.5, 0.0045], ["Sc", "1c", 0.5, 0, 0.5015], ["Sc", "2g", 0, 0.2554, 0.3362], ["Sc", "2h", 0.5, 0.2551, 0.8311], ["Zr", "1d", 0.5, 0.5, 0.4985]], "relaxed_in": "r²SCAN", "before_relaxation": {"source": "a guess, made by putting other elements into another crystal's structure, and relaxing or resizing it with learned potentials", "space_group": "Pmm2", "cell": {"a": 3.311, "b": 10.444, "c": 5.756}, "sites": [["Sc", "1a", 0, 0, 0], ["Sc", "1b", 0, 0.5, 0.0008], ["Sc", "1c", 0.5, 0, 0.5038], ["Sc", "2g", 0, 0.2564, 0.3358], ["Sc", "2h", 0.5, 0.2539, 0.8304], ["Zr", "1d", 0.5, 0.5, 0.498]]}}, "notes_on_the_results": {"notes": ["Learned potentials relaxed some other structures of this formula and put them higher, and DFT didn't calculate them. The nearest is in space group Fm-3m, and is estimated to lie about 80 meV per atom higher.", "The relaxed crystal is itself among the listed phases, one built by analogy with a form of Sc₁₄HfZr.", "The magnetic order is undecided, since the lowest states are too close to rank with confidence."]}, "run_times": {"relaxation_and_ground_state": ["The learned potential PET-MAD, first guess at the structure, which DFT may not use (8 atoms): 15 s on 4 vCPUs (AMD EPYC).", "r²SCAN single point, 19 runs (8 atoms): from 17 s (60 k-points, spin-polarised) to 64 s (240 k-points, spin-polarised, light settings) on 4 vCPUs (AMD EPYC), summing to 13 min.", "r²SCAN single point, 18 runs (spin-polarised): from 22 s (8 atoms, 462 k-points) to 2.5 min (16 atoms, 240 k-points) on 16 vCPUs (AMD EPYC), summing to 18 min.", "r²SCAN relaxation, 2 runs (spin-polarised): 21 s (8 atoms, 210 k-points, 4 steps) and 2.2 min (16 atoms, 240 k-points, 5 steps) on 16 vCPUs (AMD EPYC).", "r²SCAN single point, 9 runs (16 atoms, 120 k-points, spin-polarised, light settings): 4.4 to 7.5 min each on 16 vCPUs (AMD EPYC), summing to 53 min.", "r²SCAN single point with band energies (8 atoms, 480 k-points, bands at 225 k-points, spin-polarised): 37 s on 16 vCPUs (AMD EPYC).", "Together these used 21 vCPU-hours."]}}